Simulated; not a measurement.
{"formula": "Rb2Ce2PaSe6", "space_group": "C2/m", "property": "effective masses", "method": {"name": "r²SCAN+rVV10 without spin–orbit coupling or phonons, as the bare bands' conductivity masses, averaged over each edge's carriers at 300 K", "program": "The DFT code and BoltzTraP2 26.3.1"}, "notes": ["A carrier's mass is the harmonic mean over directions.", "The distance to the next band is the least at one k-point, among the states within 0.1 eV of the edge.", "A density-of-states mass is that of one band with both spins which would hold as many carriers.", "The moments are held in their order, which a real crystal may have lost at 300 K. Another order, even of nearly the same energy, can halve or double a heavy mass.", "Values are capped at 50 mₑ. A heavier mass is only rough, and the interpolation's noise can make it far too light.", "In reality an actinide's 5f bands are much changed by spin–orbit coupling and by correlation, which are left out, so the figures for any edge that is made of them are only a rough guide.", "Coordinates of k are in the reciprocal axes of the conventional cell.", "The remaining notes are on the crystal's structure and ground state.", "Few compounds of Pa have been made, so a missing competing phase is likelier than usual.", "r²SCAN leaves the 4f electron of trivalent Ce at the Fermi level, which can make an insulator a metal. A partly filled 4f shell has several states in r²SCAN, and a calculation can end in one that is up to 0.1 eV per atom above the lowest.", "A partly filled 5f shell has several states in r²SCAN, and a calculation can end in one that is up to 0.1 eV per atom above the lowest, with another gap and another ranking of the magnetic orders.", "r²SCAN puts the filled 5f levels of protactinium too high and the empty ones too low, so the real gap may be much wider than r²SCAN's.", "With spin–orbit coupling a gap in r²SCAN+rVV10 is usually too narrow, so it needn't be nearer the real one than the gap without.", "r²SCAN+rVV10 can choose the wrong magnetic order, or give one to a crystal that really has none."], "caution": "Some of these results are doubtful; see the notes after them.", "structure": {"cell": {"a": 7.499, "b": 12.91, "c": 8.375, "beta": 107.6}, "sites": [["Rb", "4g", 0, 0.1699, 0], ["Ce", "4h", 0, 0.334, 0.5], ["Pa", "2c", 0, 0, 0.5], ["Se", "4i", 0.2535, 0, 0.3025], ["Se", "8j", 0.2276, 0.1617, 0.6972]], "relaxed_in": "r²SCAN+rVV10", "starting_structure": "a calculated one from the Alexandria database"}, "values": {"electron_mass_mₑ": 30, "electron_masses_by_direction_mₑ": {"along a": 20, "along b": 21, "normal to the ab plane": "over 50"}, "electron_density_of_states_mass_mₑ": 17, "effective_density_of_conduction_states_at_300_K_per_cm3": 1.7e+21, "conduction_bottom_at": "zone-boundary point k = (0, 0, 0.5)", "distance_to_the_next_conduction_band_of_its_spin_eV": 0.0, "distance_to_the_conduction_bottom_of_the_other_spin_eV": 0.14, "hole_mass_mₑ": "over 50", "hole_masses_by_direction_mₑ": {"at 3° from a": "over 50", "along b": "over 50", "at 3° from the normal to the ab plane": "over 50"}, "hole_density_of_states_mass_mₑ": 14, "effective_density_of_valence_states_at_300_K_per_cm3": 1.3e+21, "valence_top_at": "Γ", "distance_to_the_next_valence_band_of_its_spin_eV": 1.78, "distance_to_the_valence_top_of_the_other_spin_eV": 0.19}, "ground_state": {"method": "r²SCAN+rVV10", "program": "dft", "energy_above_hull_meV_per_atom": 24, "magnetic_order": "ferrimagnetic", "kind_of_order_is_decided_in_this_method": false}, "notes_on_the_results": {"notes": ["Electrons, whose edge lies at the zone-boundary point k = (0, 0, 0.5): 19.9 mₑ along a, 21.3 along b and 520 normal to the ab plane, with a harmonic mean of 30.3. Their density-of-states mass, that of one band with both spins which would hold as many carriers as all their valleys do, is 16.9 mₑ. Two bands of one spin meet at the edge, to within 5 meV. The other spin's edge lies about 0.14 eV higher.", "Holes, whose edge lies at Γ: 97 mₑ at 3° from a, 170 along b and 630 at 3° from the normal to the ab plane, with a harmonic mean of 170. Their density-of-states mass, that of one band with both spins which would hold as many carriers as all their valleys do, is 13.8 mₑ. At the edge's own wavevector, the next band of its spin lies 1.95 eV lower. Among the states within 0.1 eV of the edge, that vertical distance falls to about 1.78 eV. The other spin's edge lies about 0.19 eV lower.", "HSE06 puts the conduction bottom at zone-boundary point k = (0, 1, 0), so the electrons' masses may differ from these.", "HSE06 puts the valence top at zone-boundary point k = (0, 1, 0), so the holes' masses may differ from these.", "The gap of these bands, 0.76 eV, is well under HSE06's, 2.25, so their edges may be other states than the real ones, or have other shapes.", "The conduction band may be cerium's 4f, which r²SCAN misplaces.", "The remaining notes are on the crystal's structure and ground state.", "The ground state's moments on protactinium are the spins alone, without the orbital moments that spin–orbit coupling brings. The real moments on protactinium, and their order, may be quite different, or they may vanish.", "The magnetic order is undecided, since the lowest states are too close to rank with confidence."], "on_the_method": {"known_error": "We have no test on magnets or on bands as narrow as its electrons' and holes', whose masses depend strongly on the functional, and whose real carriers often hop as small polarons."}}, "run_times": {"this_property": ["r²SCAN+rVV10 single point with band energies, 5 runs (11 atoms, 100 k-points, spin-polarised): from 92 s (bands at 320 k-points) to 3.4 min (bands at 286 k-points) on 16 vCPUs, summing to 11 min.", "BoltzTraP2, band interpolation and Boltzmann transport (11 atoms, 16 bands, 318 irreducible k-points): 8 s on 4 vCPUs (AMD EPYC).", "Together these used 3.0 vCPU-hours."]}}